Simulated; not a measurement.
{"formula": "Y6Al2CO", "space_group": "Fm-3m", "property": "optical response and colour of a metal", "method": {"name": "r²SCAN", "program": "dft", "known_error": "In our tests on 21 metals, its reflectance near 633 nm missed the measured one by 4 percentage points in the median, but by 19 to 28 in copper, TiN and AuAl₂, and in an earlier test by 38 in VN."}, "notes": ["The spectrum is that of independent particles, without local fields or spin–orbit coupling. The free electrons' damping isn't calculated, but taken as 0.1 eV. The transitions between bands are smeared by 0.1 eV, and their lifetimes, which would smooth peaks and dips, are left out.", "A reflectance is a flat surface's at normal incidence, and the colour is that of its mirror reflection in daylight. They and ε are means over polarisations. The film is free-standing and has that mean ε, and the sunlight is AM1.5G. The sphere is far smaller than the wavelength, and a value for a range is a mean over photon energy. The dip is the lowest clear local minimum from 390 to 750 nm, and its place is only rough.", "The lowest plasmon is taken as the first energy at which ε₁ rises through zero with an ε₂ under 2, or under 5 if that zero is sharp. The strongest peak of energy loss can lie far higher."], "structure": {"cell": {"a": 9.597}, "sites": [["Y", "24e", 0.2489, 0, 0], ["Al", "8c", 0.25, 0.25, 0.25], ["C", "4a", 0, 0, 0], ["O", "4b", 0.5, 0.5, 0.5]], "relaxed_in": "r²SCAN", "starting_structure": "a calculated one from the Alexandria database"}, "values": {"unscreened_plasma_energy_of_free_electrons_eV": 3.14, "lowest_plasmon_eV": 0.67, "interband_onset_eV": 0.91, "width_of_clear_window_above_plasmon_eV": 0.24, "reflectance_percent": {"450 nm": 56, "550 nm": 51, "633 nm": 55, "650 nm": 54}, "permittivity_at_633_nm": {"ε1": 6.6, "ε2": 27}, "dip_in_reflectance": {"wavelength_nm": 520, "reflectance_percent": 49}, "interband_ε2": {"0.5 eV": 0.06, "0.75 eV": 0.5, "1 eV": 3.1, "1.25 eV": 20, "1.5 eV": 18, "2 eV": 26, "3 eV": 11, "5 eV": 5.7}, "colour_CIELAB": {"L*": 78, "a*": 5, "b*": -2, "C*": 6}, "sunlight_absorbed_by_an_opaque_piece_percent": 51, "daylight_through_a_10_nm_film_percent": 22, "absorption_of_a_small_sphere_in_water_um2_per_um3": {"400 to 700 nm": 15, "700 to 1350 nm": 3.2}, "mean_interband_ε2_from_800_to_2500_nm": 8.6}, "ground_state": {"method": "r²SCAN", "program": "dft", "energy_above_hull_meV_per_atom": 0, "magnetic_order": "none"}, "notes_on_the_results": {"notes": ["With the transitions between bands, the lowest plasmon lies at 0.67 eV, where the mean ε₁ rises through zero and ε₂, with the free electrons' part, is 3.6. With such a loss a zero counts only if its width is under a fifth of its energy, and this one's width is 0.09 eV, which depends on the assumed damping.", "Up to 8 eV, the mean ε₂ of the transitions between bands has local peaks of 27 at 1.9 eV and 5.2 at 5.9 eV. It first reaches 1 at 0.91 eV. It stays under 1 from the plasmon up to 0.91 eV, which is a clear window of 0.24 eV.", "Between 0.5 and 5 eV, a small sphere of it in water absorbs with its most prominent peak at 0.63 eV, where its cross-section for each volume is 16 μm² per μm³ and ε is −3.0 + 4.1i. By 5 eV that cross-section has risen further, to 90. The sphere's plasmon needs ε₁ near −3.5 and a small ε₂."]}, "run_times": {"this_property": ["r²SCAN single point with independent-particle optics (10 atoms, 7×7×7 k-mesh, 93 empty bands): 3.0 min on 4 vCPUs (AMD EPYC)."]}}